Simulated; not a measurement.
{"formula": "Ba3CoO4", "space_group": "C2/c", "property": "effective masses", "method": {"name": "r²SCAN+U without spin–orbit coupling or phonons, as the bare bands' conductivity masses, averaged over each edge's carriers at 300 K", "program": "The DFT code and BoltzTraP2 26.3.1"}, "notes": ["A carrier's mass is the harmonic mean over directions.", "The distance to the next band is the least at one k-point, among the states within 0.1 eV of the edge.", "A density-of-states mass is that of one band with both spins which would hold as many carriers.", "The moments are held in their order, which a real crystal may have lost at 300 K. Another order, even of nearly the same energy, can halve or double a heavy mass.", "These masses can depend strongly on the U, and with the same U two codes differed by a quarter in one of our tests. Real carriers in such a crystal may hop as small polarons, which are left out.", "Coordinates of k are in the reciprocal axes of the conventional cell.", "The remaining notes are on the crystal's structure and ground state.", "In our tests on oxides, the gap in r²SCAN with a U missed measured ones by 0.5 eV on average, and was about as often too wide as too narrow.", "r²SCAN+U can choose the wrong magnetic order, or give one to a crystal that really has none.", "With a U, an order of the d orbitals can distort a crystal far more than it really does."], "caution": "Some of these results are doubtful; see the notes after them.", "structure": {"cell": {"a": 11.942, "b": 7.858, "c": 7.214, "beta": 118.21}, "sites": [["Ba", "4e", 0, 0.6681, 0.25], ["Ba", "8f", 0.2055, 0.0378, 0.6635], ["Co", "4e", 0, 0.2578, 0.25], ["O", "4c", 0.25, 0.25, 0], ["O", "4e", 0, 0.0153, 0.25], ["O", "8f", 0.1181, 0.3615, 0.4889]], "relaxed_in": "r²SCAN+U (U = 2.3 eV on Co)", "starting_structure": "a guess, made by putting other elements into another crystal's structure, and relaxing or resizing it with learned potentials"}, "values": {"electron_mass_mₑ": 5.9, "electron_masses_by_direction_mₑ": {"at 24° from [101]": 4.4, "along b": 4.8, "at 7° from [10−1]": 14}, "electron_density_of_states_mass_mₑ": 5.9, "effective_density_of_conduction_states_at_300_K_per_cm3": 3.6e+20, "conduction_bottom_at": "near k = (0.6, 0, −0.32)", "distance_to_the_next_conduction_band_of_its_spin_eV": 0.0, "distance_to_the_conduction_bottom_of_the_other_spin_eV": 0.08, "hole_mass_mₑ": 6.1, "hole_masses_by_direction_mₑ": {"at 12° from [10−1]": 3.3, "at 19° from [101]": 7.2, "along b": 18}, "hole_density_of_states_mass_mₑ": 4.6, "effective_density_of_valence_states_at_300_K_per_cm3": 2.5e+20, "valence_top_at": "near k = (0, 0.73, 0)", "distance_to_the_next_valence_band_of_its_spin_eV": 0.0, "distance_to_the_valence_top_of_the_other_spin_eV": 0.16}, "ground_state": {"method": "r²SCAN+U", "program": "dft", "energy_above_hull_meV_per_atom": 17, "magnetic_order": "ferromagnetic", "kind_of_order_is_decided_in_this_method": false}, "notes_on_the_results": {"notes": ["HSE06 puts the valence top at zone-boundary point k = (1, 0, 0), so the holes' masses may differ from these.", "The remaining notes are on the crystal's structure and ground state.", "The crystal's relaxation began in space group R-3c with 16 atoms in the primitive cell, and didn't keep that symmetry.", "The magnetic order is undecided, since the lowest states are too close to rank with confidence.", "The gap depends on the order: in r²SCAN+U and on the same k-points, another state, with opposed spins and no net moment, has a gap that is 0.09 eV wider."], "on_the_method": {"known_error": "We have no test on magnets or on bands as narrow as its electrons' and holes', whose masses depend strongly on the functional and the U, and whose real carriers often hop as small polarons."}}, "run_times": {"this_property": ["r²SCAN+U single point with band energies, 6 runs (16 atoms, 144 k-points, spin-polarised): from 18 s (bands at 2 k-points) to 64 s (bands at 300 k-points) on 16 vCPUs (AMD EPYC), summing to 4.6 min.", "BoltzTraP2, band interpolation and Boltzmann transport (16 atoms, 15 bands, 583 irreducible k-points): 8 s on 4 vCPUs (AMD EPYC).", "Together these used 74 vCPU-minutes."]}}